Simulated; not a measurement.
{"material": "amorphous Zr₇₇Si₂₃ oxide", "family": "amorphous high-κ oxides", "design": {"base": "Zr", "second": "Si", "second_percent": 23, "third": null, "third_percent": 0, "fourth": null, "fourth_percent": 0, "nitrogen": 0}, "nominal_atomic_percent": {"O": 66.67, "Si": 7.67, "Zr": 25.67}, "method": "One cell of this glass, which learned potentials quenched from the melt and DFT then relaxed. One cell's values scatter about the glass's. Springs kept the hot anions from pairing. So fast a quench leaves more disorder than a real glass has, and the composition may really crystallise or unmix. VASP then calculated the cells in r²SCAN+rVV10 at one k-point, without spin. A cell counts as relaxed if no force is over 0.15 eV/Å. A learned potential proposes how the ions follow a strain or a field, and directions in which it slides are pinned. That can leave one cell's modulus a fifth too high. The moduli are Voigt's averages, an upper bound. Neighbours are counted within 1.32 times the cation's usual distance to its three nearest anions, and their means are over the cations. The mean bond length averages each kind of bond's median. The formation energy is from the elements' crystals and molecules, whose runs had their own cutoff and k-meshes, with no correction. The electrons' responses are plain r²SCAN's. The spectrum is of independent electrons on a finer mesh, with the empty bands raised by HSE06's shift. Tauc's line is fitted where α is 30,000 to 200,000 per cm, and no gap is given where it ends well below the cells' lowest transitions. The index is at 633 nm, from ε∞ in a finite field, with that spectrum's dispersion.", "check_against_measurements": {"summary": "Against measurements on dense films and bulk glasses of oxides and oxynitrides, this method's mean error, and its root-mean-square error in a change, were: density 1% low and 5% (45 cases); Young's modulus 18% low and 21% (29 cases); index 1% high and 3% (34 cases); dielectric constant κ 3% low and 37% (76 cases); Tauc gap 13% low and 23% (31 cases, and 1 with no value). Over amorphous materials of all sorts, they were 1% high and 2% for 50 bond lengths, and 1% high and 13% for 53 coordination numbers. No formation energy or thermal conductivity was compared.", "properties": {"density": {"bar": "met", "least_change_taken_as_resolved": "12%"}, "Young's modulus": {"bar": "missed, with an error in a change of 21% (23% among films), against a bar of 11% and 64% for predicting no change", "least_change_taken_as_resolved": "26%"}, "refractive index": {"bar": "missed, with an error in a change of 4.1% among films, against a bar of 3.5% and 19% for predicting no change", "least_change_taken_as_resolved": "7%"}, "dielectric constant κ": {"bar": "missed, with an error in a change of 37% (45% among films), against a bar of 15% and 90% for predicting no change", "least_change_taken_as_resolved": "57%"}, "Tauc gap": {"bar": "missed, with an error in a change of 23%, against a bar of 9% and 39% for predicting no change", "least_change_taken_as_resolved": "26%"}, "mean bond length": {"bar": "missed, with an error in a change of 2.7% among films, against a bar of 2% and 22% for predicting no change", "least_change_taken_as_resolved": "4%"}, "mean coordination number": {"bar": "missed, with an error in a change of 13% (15% among films), against a bar of 10% and 69% for predicting no change", "least_change_taken_as_resolved": "17%"}}}, "known_limit": "In the comparison with measurements, five of nine films with much La or Zr had a calculated κ of 1.6 to 1.8 times the measured one, though two of LaLuO₃ had a third too little. So a rise in κ that comes from adding either may not be real.", "atoms_in_the_cell": {"O": 68, "Si": 8, "Zr": 26}, "density_g_per_cm3": 4.724, "youngs_modulus_gpa": 135.369, "mean_coordination": 5.941, "mean_bond_length_angstrom": 2.061, "formation_energy_ev_per_atom": -3.473, "static_dielectric_constant": 18.744, "refractive_index": 2.031, "tauc_gap_ev": 5.149, "bulk_modulus_gpa": 111.943, "shear_modulus_gpa": 52.127, "electronic_dielectric_constant": 3.999, "hse06_gap_between_levels_at_gamma_ev": 4.891, "failures": [], "structure_from_the_learned_potential": {"cubic_cell_side_angstrom": 10.92, "positions_angstrom": {"O": [[9.065, 9.877, 8.678], [8.315, 6.374, 5.534], [10.191, 0.598, 5.846], [9.954, 4.281, 5.44], [4.599, 7.455, 1.704], [0.027, 7.725, 2.185], [0.055, 9.341, 4.867], [10.219, 7.838, 7.098], [3.615, 0.366, 0.975], [7.15, 7.835, 8.225], [4.836, 5.814, 3.675], [3.082, 7.654, 8.736], [10.78, 0.183, 2.413], [1.384, 3.818, 6.579], [10.846, 8.066, 9.827], [0.61, 9.889, 8.29], [5.312, 3.585, 4.852], [4.858, 1.585, 2.779], [7.228, 0.848, 4.882], [6.776, 10.483, 7.321], [5.139, 6.269, 9.543], [5.878, 0.763, 9.651], [5.139, 10.36, 4.96], [4.867, 8.053, 6.684], [4.453, 4.043, 1.332], [5.364, 9.813, 2.373], [6.022, 5.773, 6.92], [8.162, 4.614, 7.551], [7.692, 4.158, 2.249], [7.16, 0.494, 2.424], [8.696, 9.43, 2.467], [2.995, 4.756, 8.543], [5.561, 3.75, 8.541], [2.806, 6.107, 0.163], [3.681, 0.09, 7.949], [10.549, 10.503, 10.874], [8.918, 7.643, 0.465], [2.039, 6.214, 3.341], [5.498, 1.797, 6.771], [0.681, 3.497, 9.111], [6.163, 7.925, 4.072], [2.579, 10.849, 5.167], [7.967, 2.041, 6.908], [2.24, 1.158, 2.898], [7.687, 3.62, 4.761], [2.927, 3.763, 3.768], [0.728, 5.887, 8.052], [8.88, 1.951, 3.178], [2.286, 9.0, 0.192], [1.922, 9.64, 2.918], [9.109, 6.284, 9.058], [2.189, 8.348, 6.307], [0.437, 6.352, 5.308], [5.452, 9.244, 10.432], [3.621, 8.291, 4.074], [8.513, 6.901, 2.9], [10.661, 4.886, 2.949], [7.725, 10.607, 0.075], [7.39, 4.614, 10.575], [10.662, 5.593, 0.123], [3.477, 5.363, 5.814], [8.047, 9.169, 5.451], [1.65, 4.021, 1.27], [6.649, 2.325, 0.959], [9.187, 2.681, 0.471], [3.603, 2.635, 10.268], [1.277, 1.672, 0.451], [0.385, 2.404, 4.415]], "Si": [[4.765, 7.389, 3.307], [1.481, 4.413, 8.045], [6.841, 0.919, 6.479], [7.745, 3.5, 0.736], [9.325, 7.972, 2.047], [4.117, 4.62, 4.482], [9.866, 6.827, 10.351], [10.448, 9.696, 9.498]], "Zr": [[1.09, 4.461, 4.607], [3.901, 7.939, 10.795], [6.816, 7.638, 6.156], [5.745, 0.286, 0.844], [4.169, 4.617, 10.422], [8.843, 5.18, 3.733], [9.036, 0.498, 1.528], [6.909, 9.873, 3.772], [3.783, 9.804, 6.414], [9.803, 5.831, 6.837], [7.11, 5.723, 8.909], [4.542, 1.747, 8.694], [1.264, 6.034, 1.555], [1.529, 10.629, 1.12], [7.0, 9.791, 9.242], [0.792, 0.394, 4.245], [3.762, 10.657, 3.371], [6.529, 3.688, 6.629], [9.718, 9.654, 6.443], [6.698, 2.46, 3.246], [1.229, 7.923, 8.015], [1.509, 7.943, 4.32], [4.112, 6.301, 7.507], [0.232, 3.275, 0.072], [3.158, 2.506, 1.624], [9.345, 2.308, 5.123]]}}, "structure_relaxed_by_dft": {"cubic_cell_side_angstrom": 10.9, "positions_angstrom": {"O": [[9.029, 9.878, 8.644], [8.319, 6.382, 5.525], [10.188, 0.607, 5.841], [9.934, 4.286, 5.415], [4.614, 7.441, 1.693], [10.885, 7.722, 2.102], [0.087, 9.324, 4.873], [10.228, 7.818, 7.095], [3.601, 0.334, 0.979], [7.136, 7.817, 8.227], [4.86, 5.798, 3.659], [3.103, 7.656, 8.72], [10.758, 0.17, 2.421], [1.361, 3.813, 6.562], [10.788, 8.072, 9.806], [0.598, 9.894, 8.268], [5.29, 3.55, 4.81], [4.838, 1.564, 2.767], [7.21, 0.853, 4.868], [6.679, 10.429, 7.298], [5.127, 6.271, 9.51], [5.844, 0.752, 9.635], [5.148, 10.35, 4.97], [4.873, 8.032, 6.667], [4.482, 4.027, 1.358], [5.369, 9.78, 2.384], [6.001, 5.755, 6.897], [8.144, 4.588, 7.516], [7.662, 4.152, 2.259], [7.147, 0.502, 2.424], [8.666, 9.417, 2.441], [3.029, 4.709, 8.503], [5.588, 3.743, 8.554], [2.812, 6.087, 0.153], [3.643, 0.108, 7.961], [10.52, 10.511, 10.852], [8.829, 7.622, 0.419], [2.048, 6.224, 3.322], [5.457, 1.8, 6.757], [0.702, 3.469, 9.101], [6.181, 7.91, 4.072], [2.573, 10.785, 5.175], [7.929, 2.004, 6.909], [2.239, 1.151, 2.919], [7.669, 3.617, 4.768], [2.916, 3.757, 3.711], [0.767, 5.878, 8.06], [8.867, 1.962, 3.176], [2.252, 8.95, 0.168], [1.931, 9.601, 2.911], [9.101, 6.252, 9.006], [2.224, 8.295, 6.332], [0.454, 6.337, 5.308], [5.438, 9.242, 10.444], [3.646, 8.265, 4.079], [8.457, 6.88, 2.862], [10.64, 4.906, 2.932], [7.708, 10.598, 0.074], [7.371, 4.648, 10.583], [10.637, 5.593, 0.107], [3.454, 5.338, 5.767], [8.058, 9.176, 5.457], [1.647, 4.036, 1.266], [6.636, 2.32, 0.952], [9.162, 2.687, 0.484], [3.591, 2.64, 10.281], [1.286, 1.666, 0.48], [0.379, 2.411, 4.398]], "Si": [[4.791, 7.376, 3.295], [1.5, 4.388, 8.036], [6.789, 0.895, 6.464], [7.721, 3.506, 0.74], [9.263, 7.954, 2.0], [4.109, 4.603, 4.438], [9.821, 6.813, 10.314], [10.408, 9.705, 9.476]], "Zr": [[1.087, 4.442, 4.589], [3.902, 7.92, 10.762], [6.827, 7.645, 6.155], [5.724, 0.274, 0.845], [4.187, 4.613, 10.433], [8.816, 5.18, 3.731], [9.022, 0.523, 1.52], [6.925, 9.864, 3.764], [3.804, 9.795, 6.429], [9.809, 5.817, 6.832], [7.089, 5.704, 8.887], [4.512, 1.764, 8.694], [1.254, 6.054, 1.546], [1.529, 10.584, 1.124], [6.975, 9.775, 9.233], [0.8, 0.396, 4.237], [3.768, 10.63, 3.375], [6.509, 3.673, 6.61], [9.742, 9.645, 6.443], [6.665, 2.464, 3.239], [1.24, 7.92, 8.047], [1.549, 7.929, 4.354], [4.09, 6.295, 7.464], [0.236, 3.261, 0.08], [3.138, 2.509, 1.646], [9.323, 2.304, 5.126]]}}, "run_times": ["melt and quench on the learned potential PET-MAD-S 1.6 (with VASP's single points, to correct its pressure), 6 runs (99 to 102 atoms): 4,389 to 7,127 s each on 4 vCPUs (AMD EPYC, Intel Xeon).", "r²SCAN+rVV10 relaxation in VASP, 6 runs (99 to 102 atoms): 283 to 788 s each on 16 vCPUs (AMD EPYC, Intel Xeon).", "r²SCAN response to a field in VASP, 4 runs (99 to 102 atoms): 1,019 to 4,152 s each on 16 vCPUs (AMD EPYC, Intel Xeon).", "r²SCAN+rVV10 force constants in VASP, 4 runs (99 to 102 atoms): 545 to 975 s each on 16 vCPUs (AMD EPYC).", "r²SCAN+rVV10 elastic constants in VASP, 6 runs (99 to 102 atoms): 671 to 5,325 s each on 16 vCPUs (AMD EPYC, Intel Xeon).", "HSE06 levels in VASP, 4 runs (99 to 102 atoms): 282 to 340 s each on 16 vCPUs (AMD EPYC).", "r²SCAN optical spectrum in VASP, 4 runs (99 to 102 atoms): 552 to 1,048 s each on 16 vCPUs (AMD EPYC, Intel Xeon)."]}